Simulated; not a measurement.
{"formula": "Ce2SbON", "space_group": "I-4m2", "property": "Mössbauer parameters", "of": {"nucleus": "121Sb"}, "method": {"name": "r²SCAN", "program": "dft", "known_error": "In our tests its isomer shifts missed 16 measured ones by 0.5 mm/s on average, and its quadrupole couplings missed 83 measured ones of various elements, three of them Sb's, by 10% in the median."}, "notes": ["The parameters are for atoms at rest. Velocities are for the γ ray of 37.13 keV. The coupling is eQVzz, for the ground level's tabulated quadrupole moment Q of −543 mb (Stone, IAEA, INDC(NDS)-0833, 2021).", "The isomer shift is against InSb, from the density at the nucleus by a straight line that is fitted to the measured shifts of 16 sites. In our tests that line put InSb itself at +0.47 mm/s, and not at zero. How well it ranks similar crystals hasn't been tested.", "Spin–orbit coupling is left out, which can move the gradients at and beside Ce and Sb. In our tests it moved some heavy elements' by next to nothing, and Bi's in Bi₂Se₃ by over half.", "The remaining notes are on the crystal's structure and ground state.", "The ground state's two gaps alone don't show whether spin–orbit coupling has inverted the bands.", "With spin–orbit coupling a gap in r²SCAN is usually too narrow, unless the bands are inverted, so it needn't be nearer the real one than the gap without."], "caution": "The crystal's structure or ground state is in some doubt; see the notes after the results.", "structure": {"cell": {"a": 3.972, "c": 12.738}, "sites": [["Ce", "4e", 0, 0, 0.3406], ["Sb", "2a", 0, 0, 0], ["O", "2c", 0, 0.5, 0.25], ["N", "2d", 0, 0.5, 0.75]], "relaxed_in": "r²SCAN", "starting_structure": "a guess, made by putting other elements into another crystal's structure, and relaxing or resizing it with learned potentials"}, "values": {"sites": {"Sb": {"isomer_shift_mm_per_s": 0.25, "quadrupole_coupling_mm_per_s": 4.27, "Vzz_1e21_V_per_m2": -9.75, "asymmetry": 0, "Vzz_axis": "along c"}}}, "ground_state": {"method": "r²SCAN", "program": "dft", "energy_above_hull_meV_per_atom": 6, "magnetic_order": "none"}, "notes_on_the_results": {"notes": ["By Löwdin's projections, Sb's valence shell holds 1.61 s and 3.72 p electrons, of which the p orbital along the axis of Vzz holds 1.28 electrons, and the two across it 1.22 each on average. These counts move charge from anions to cations, so they compare only between sites with like neighbours, and to about 0.03 electron. In our tests an imbalance of under 0.2 electron followed the gradient poorly. In a few test crystals an s electron was worth about −19 mm/s of shift, and a p electron +1.", "The remaining notes are on the crystal's structure and ground state.", "The crystal lies 6 meV per atom above another structure of this formula, one from our own calculations in space group Cmme.", "In r²SCAN, a gap as narrow as this crystal's is often half the real one, or less."]}, "run_times": {"this_property": ["r²SCAN single point with electric field gradients (5 atoms, 400 k-points): 23 s on 4 vCPUs (Intel Xeon).", "r²SCAN single point (5 atoms, 400 k-points): 22 s on 4 vCPUs (Intel Xeon).", "Together these used 3.0 vCPU-minutes."]}}